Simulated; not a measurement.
{"formula": "VFeRu3", "space_group": "P-1", "property": "relaxed structure and formation energy", "method": {"name": "r²SCAN", "program": "dft", "known_error": "On magnetic metals in our tests, it missed measured formation enthalpies by 0.08 eV per atom and volumes by 2% on average. Its competing phases and elements may have used any of our builds. Put on one zero, their energies agreed within 0.13 meV per atom in nine of ten, but about one magnetic run in fifty ended in another state."}, "notes": ["A learned potential took the relaxation's first steps, and DFT finished it. No distortion of lower symmetry was looked for, except any that an order of spins or orbitals brings, so the crystal may be unstable against one.", "The hull is built from a list of measured and predicted phases of these elements, in the same method. Most of those were relaxed by a learned potential and then loosely by DFT, which in a few left the potential's cell as it was.", "In our tests the cohesive energies of 22 transition metals missed by 0.4 eV per atom on average, and a compound carries its elements' errors in proportion.", "The states at the Fermi level are averaged over about 0.1 eV.", "A label such as Ru1 counts that element's sites, in the structure's order.", "The formation energy is relative to bcc V, ferromagnetic bcc Fe and hcp Ru.", "Our list of phases has no other structure of this formula, so none was compared.", "r²SCAN puts the magnetic metals Cr, Fe and Co too low in energy beside many of their compounds, so one that has been made can seem unstable, most of all where that element is among its competing phases. In our tests, the formation energies of CoSb, Co₂P, Zr₂Co, HfCo₂, FeGe, FeSi and Cr₃Si lay about 0.1 to 0.2 eV per atom above measured ones, but those of Pt's alloys with Cr or Fe (CrPt₃, FePt, FePt₃ and Fe₃Pt) lay about as far below.", "r²SCAN can give a metal moments that are too large, or that the real one lacks, and can choose the wrong order."], "structure": {"cell": {"a": 4.631, "b": 5.003, "c": 6.863, "alpha": 108.96, "beta": 90.98, "gamma": 116.93}, "sites": [["V", "2i", 0.0464, 0.3982, 0.1616], ["Fe", "2i", 0.2496, 0.8139, 0.5565], ["Ru", "2i", 0.1589, 0.9869, 0.2406], ["Ru", "2i", 0.3561, 0.4025, 0.646], ["Ru", "2i", 0.4362, 0.1967, 0.9452]], "relaxed_in": "r²SCAN", "before_relaxation": {"source": "a calculated one from the Alexandria database", "space_group": "P-1", "cell": {"a": 4.62, "b": 5.017, "c": 6.865, "alpha": 108.91, "beta": 90.19, "gamma": 117.37}, "sites": [["V", "2i", 0.0306, 0.3885, 0.1671], ["Fe", "2i", 0.2399, 0.7991, 0.5511], ["Ru", "2i", 0.166, 0.9909, 0.2494], ["Ru", "2i", 0.3619, 0.3908, 0.6442], ["Ru", "2i", 0.4358, 0.197, 0.9454]]}}, "values": {"formation_energy_eV_per_atom": -0.036, "energy_above_hull_meV_per_atom": 139, "cohesive_energy_eV_per_atom": 5.68, "band_gap_eV": 0.0, "states_at_fermi_level_per_eV_per_atom": 0.81, "unenhanced_sommerfeld_coefficient_mJ_per_K2_per_mol_of_atoms": 1.9, "density_g_per_cm3": 10.36, "volume_Å3_per_atom": 13.15, "magnetic_order": "antiferromagnetic", "kind_of_order_is_decided_in_this_method": true, "net_moment_μB_per_formula_unit": 0.0, "dimensions_of_bonding": 3, "is_polar": false, "nearest_neighbours_Å": {"V–Ru": 2.55, "Fe–Fe": 2.56, "Fe–Ru": 2.57}, "neighbours": {"V": "9 Ru at 2.55 to 2.74 Å, 2 Fe at 2.62 and 2.65 Å and 1 V at 2.82 Å [anticuboctahedron]", "Fe": "2 Fe at 2.56 and 2.76 Å, 8 Ru at 2.57 to 2.72 Å and 2 V at 2.62 and 2.65 Å [anticuboctahedron]", "Ru1": "3 V (1 at 2.55, 1 at 2.61 and 1 at 2.65 Å), 6 Ru at 2.62 to 2.71 Å and 3 Fe (1 at 2.63, 1 at 2.67 and 1 at 2.72 Å) [anticuboctahedron]", "Ru2": "4 Fe at 2.57 to 2.71 Å, 2 V at 2.63 and 2.67 Å and 6 Ru at 2.63 to 2.71 Å [anticuboctahedron]", "Ru3": "1 Fe at 2.58 Å, 7 Ru at 2.61 to 2.71 Å and 4 V at 2.63 to 2.74 Å [anticuboctahedron]"}, "lowest_mixture_of_other_formulas": [{"formula": "VFeRu2", "space_group": "Fm-3m", "share_of_atoms": 0.8, "formation_energy_eV_per_atom": -0.219, "structure_is_from": "the Materials Project"}, {"formula": "Ru", "share_of_atoms": 0.2}], "energy_above_that_mixture_meV_per_atom": 139}, "run_times": {"relaxation_and_ground_state": ["The learned potential PET-OMat, first guess at the structure, which DFT may not use (10 atoms): 9 s on 4 vCPUs (AMD EPYC).", "r²SCAN single point (10 atoms, 80 k-points, spin-polarised): 41 s on 4 vCPUs (AMD EPYC).", "r²SCAN single point (10 atoms, 360 k-points, spin-polarised, light settings): 56 s on 16 vCPUs (Intel Xeon).", "r²SCAN relaxation, 6 runs (spin-polarised): from 83 s (20 atoms, 160 k-points, 5 steps) to 2.4 min (20 atoms, 160 k-points, 6 steps) on 16 vCPUs (Intel Xeon), summing to 12 min.", "r²SCAN single point, 28 runs: from 16 s (10 atoms, 360 k-points, spin-polarised, light settings) to 2.4 min (20 atoms, 360 k-points, spin-polarised) on 16 vCPUs (Intel Xeon), summing to 26 min.", "r²SCAN single point with band energies, 2 runs (20 atoms, 360 k-points, bands at 242 k-points, spin-polarised): 1.7 to 1.8 min each on 16 vCPUs (AMD EPYC).", "Together these used 11 vCPU-hours."]}}